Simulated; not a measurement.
{"formula": "Sr2Pd4AlSn3", "space_group": "P-4m2", "property": "Bader charges", "method": {"name": "r²SCAN, with Bader's analysis of the density", "program": "our DFT code", "known_error": "In our tests on over 100 crystals, our DFT code's and VASP's mean charges of an element differed by 0.01 e in the median, and by about 0.3 e at most, in perchlorates, where our DFT code's match a calculation with all the electrons."}, "notes": ["Sites are numbered by element in the order of the structure's list, and are given only where an element's atoms differ by 0.05 e or more.", "A Bader charge is not an oxidation state: in a salt it's usually smaller, and in an alloy it also counts how the atoms share the space.", "Our own script averages the atoms' charges, and gives any maximum of the density on a bond between two like atoms of a non-metal or metalloid to those atoms.", "Electrons between the atoms, as in an electride, count as an atom's unless the density has a maximum there.", "The values leave out spin–orbit coupling."], "structure": {"cell": {"a": 4.556, "c": 10.821}, "sites": [["Sr", "2g", 0, 0.5, 0.2487], ["Pd", "1a", 0, 0, 0], ["Pd", "1b", 0.5, 0.5, 0], ["Pd", "2g", 0, 0.5, 0.6241], ["Al", "1c", 0.5, 0.5, 0.5], ["Sn", "1d", 0, 0, 0.5], ["Sn", "2g", 0, 0.5, 0.8725]], "relaxed_in": "r²SCAN", "starting_structure": "a calculated one from the Alexandria database"}, "values": {"mean_charges_e": {"Sr": 1.42, "Pd": -1.12, "Al": 1.21, "Sn": 0.15}, "charges_of_unlike_sites_e": {"Pd1": -0.75, "Pd2": -0.75, "Pd3": -1.5}, "mean_basin_volumes_Å3": {"Sr": 19.3, "Pd": 25.3, "Al": 13.1, "Sn": 23.9}}, "ground_state": {"method": "r²SCAN", "program": "our DFT code", "energy_above_hull_meV_per_atom": 55, "magnetic_order": "none"}, "run_times": {"this_property": ["Our DFT code, r²SCAN single point with Bader charges (10 atoms, 384 k-points): 75 s on 4 vCPUs (Intel Xeon)."]}}